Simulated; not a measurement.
{"formula": "MgGa2O4", "space_group": "P4_122", "property": "point defect", "of": {"defect": "O vacancy", "site": ["O", "8d", 0.0106, 0.2579, 0.751]}, "method": {"name": "DD-RSH-CAM supercell at one k-point, with the atoms held where r²SCAN left them after a search in PBEsol, and corrected for its size", "program": "VASP 6.6.1, with our DFT code for the band gap and the permittivities, and pydefect 0.10.1 for the correction", "known_error": "Seven anion vacancies' levels were 0.2 eV from measured ones on average."}, "notes": ["The remaining notes are on the crystal's structure and ground state.", "The gap in r²SCAN is typically 20 to 30% too narrow, by our tests."], "caution": "Some of these results are doubtful; see the notes after them.", "structure": {"cell": {"a": 5.849, "c": 8.264}, "sites": [["Mg", "4a", 0, 0.2448, 0], ["Ga", "4b", 0.5, 0.2427, 0], ["Ga", "4c", 0.2533, 0.2533, 0.375], ["O", "8d", 0.0106, 0.2579, 0.751], ["O", "8d", 0.258, 0.4865, 0.9899]], "relaxed_in": "r²SCAN", "starting_structure": "a calculated one from the Open Quantum Materials Database"}, "values": {"host_band_gap_eV": 6.37, "stable_charges": [2, 1, 0], "further_charges_may_be_stable": true, "transition_levels": [{"charges": "+2/+1", "above_valence_band_eV": 4.15, "below_conduction_band_eV": 2.22}, {"charges": "+1/0", "above_valence_band_eV": 4.19, "below_conduction_band_eV": 2.17}]}, "ground_state": {"method": "r²SCAN", "program": "our DFT code", "energy_above_hull_meV_per_atom": 0, "magnetic_order": "none"}, "notes_on_the_results": {"notes": ["Charges from +2 to 0 were calculated, in a supercell of 112 atoms whose images lie 11.7 Å apart. There, at one mean-value k-point, away from Γ, VASP relaxed seven defect structures with PBEsol, and then, with r²SCAN, the best at each charge that the defect held. A relaxation stops, often at its first step in the second functional, once it is predicted to gain under 4 meV more in the first or 8 meV in the second, and that gain is counted. One that runs out of steps may have up to 50 meV left. The size correction (after Kumagai and Oba) uses a static permittivity of 9.5 to 9.6 by axis. Of two sites it is on the one that is lowest at a charge of +2, by 0.16 eV in PBEsol. Its other charges were started only there, and on another site its levels may differ.", "VASP then ran DD-RSH-CAM on three of the defect's structures and on the perfect cell, with the atoms held. Those are the states that were stable in r²SCAN or might become so, and the hybrid hasn't tested any other charge. The valence-band top is the perfect cell's highest level, moved by r²SCAN's step from its k-point to the true top, and the gap of 6.4 eV is DD-RSH-CAM's by our DFT code. DD-RSH-CAM's share of exact exchange falls from 100% at short range to 28% at long range, which is the inverse of the crystal's electronic permittivity, and is half way between at 0.3 Å.", "As the Fermi level rises through the gap, the defect's charge goes from +2 to +1, then 0. (+2/+1) lies 4.15 eV above the valence-band top and 2.22 eV below the conduction-band bottom. (+1/0) lies 4.19 eV above the valence-band top and 2.17 eV below the conduction-band bottom. No negative state was found to be stable in the gap.", "Counting from the valence-band top, the study from r²SCAN's energies, in HSE06's gap of 4.8 eV, has (+2/+1) at 2.81 eV; (+1/0) at 2.89 eV. That puts (+2/+1) 1.94 eV and (+1/0) 1.87 eV below HSE06's conduction-band bottom.", "At a charge of +2, its 2 nearest Ga (at first 1.86 to 1.96 Å away) move by 0.3 to 0.8 Å outwards, and its 2 nearest Mg (at first 2.05 Å away) move about 0.2 Å outwards. At a charge of +1, with one unpaired electron and 40% of the atoms' spin on one Ga, its 2 nearest Ga (at first 1.86 to 1.96 Å away) move about 0.1 Å outwards, and its 2 nearest Mg (at first 2.05 Å away) move about 0.15 Å outwards. At a charge of 0, its 2 nearest Ga (at first 1.86 to 1.96 Å away) move by up to 0.2 Å inwards, and its 2 nearest Mg (at first 2.05 Å away) move about 0.05 Å outwards.", "No run was made at a negative charge, since the search stops where PBEsol shows no level of the defect's own for more electrons, so such a state isn't ruled out.", "The charge +1 is stable by only 0.02 eV, which is within this method's error, so it may not be stable at all. In our tests on nine oxides of Zn, Cd or main-group metals, DD-RSH-CAM's gap was always wider than the measured one, by 0.7 eV on average. So this gap may be too wide, and levels may lie nearer one edge or both than is given."]}, "run_times": {"this_property": ["Our DFT code, r²SCAN DFPT permittivity and Born charges with their ground state (28 atoms, 36 k-points, further k-points of its own for the field's response): 19 s on 16 vCPUs (AMD EPYC).", "Our DFT code, RPA@r²SCAN dielectric matrix at one q-point with its ground state (28 atoms, 2 k-points, 1,180 empty bands, 150 eV screening cutoff): 25 s on 16 vCPUs (AMD EPYC).", "Our DFT code, DD-RSH-CAM single point (28 atoms, 32 k-points): 80 s on 16 vCPUs (Intel Xeon).", "Our DFT code, r²SCAN single point (28 atoms, 36 k-points): 18 s on 4 vCPUs (AMD EPYC).", "Our DFT code, HSE06 single point (28 atoms, 32 k-points): 75 s on 16 vCPUs (AMD EPYC).", "Our DFT code, r²SCAN single point with band energies (28 atoms, 64 k-points, bands at 4 k-points): 19 s on 4 vCPUs (Intel Xeon).", "Our DFT code, r²SCAN DFPT Γ-point phonons, permittivity and Born charges with their ground state (28 atoms, 36 k-points, further k-points of its own for the field's response): 76 s on 16 vCPUs (AMD EPYC).", "pydefect, finite-size charge corrections, 9 runs: 2 to 3 s each on 4 vCPUs, summing to 19 s.", "Its runs, timed or not, include those on the perfect crystal, and the semilocal search for the defect's structures."]}}